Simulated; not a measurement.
{"formula": "CaMg2N2", "space_group": "P-3m1", "property": "point defect", "of": {"defect": "interstitial Ca"}, "method": {"name": "HSE06 supercell at one k-point, with the atoms held where r²SCAN left them after a search in PBEsol, and corrected for its size", "program": "VASP 6.6.1, with our DFT code for the band gap and the permittivities, and pydefect 0.10.1 for the correction"}, "notes": ["Charges from +2 to 0 were calculated, in a supercell of 90 atoms whose images lie 10.6 Å apart. There, at one mean-value k-point, away from Γ, VASP relaxed six defect structures with PBEsol, and then, with r²SCAN, the best at each charge that the defect held. A relaxation stops, often at its first step in the second functional, once it is predicted to gain under 4 meV more in the first or 8 meV in the second, and that gain is counted. One that runs out of steps may have up to 50 meV left. The size correction (after Kumagai and Oba) uses a static permittivity of 13 to 21 by axis.", "Only its likeliest places were calculated, so a lower one may have been missed. Only the nearest neighbours are listed, so longer bonds may be left out.", "The remaining notes are on the crystal's structure and ground state.", "The gap in r²SCAN is typically 20 to 30% too narrow, by our tests."], "caution": "Some of these results are doubtful; see the notes after them.", "values": {"host_band_gap_eV": 3.25, "stable_charges": [2, 1, 0], "further_charges_may_be_stable": true, "transition_levels": [{"charges": "+2/+1", "above_valence_band_eV": 3.19, "below_conduction_band_eV": 0.06, "kind": "shallow donor"}, {"charges": "+1/0", "above_valence_band_eV": 3.24, "below_conduction_band_eV": 0.01, "kind": "shallow donor"}]}, "structure": {"cell": {"a": 3.53, "c": 6.056}, "sites": [["Ca", "1a", 0, 0, 0], ["Mg", "2d", "1/3", "2/3", 0.3598], ["N", "2d", "1/3", "2/3", 0.7331]], "relaxed_in": "r²SCAN", "starting_structure": "a calculated one from the Materials Project"}, "ground_state": {"method": "r²SCAN", "program": "our DFT code", "energy_above_hull_meV_per_atom": 0, "magnetic_order": "none"}, "notes_on_the_results": {"notes": ["VASP then ran HSE06 on two of the defect's structures and on the perfect cell, with the atoms held. Those are the states that were stable in r²SCAN or might become so, and the hybrid hasn't tested any other charge. The valence-band top is the perfect cell's highest level, moved by r²SCAN's step from its k-point to the true top, and the gap of 3.3 eV is HSE06's by our DFT code.", "As the Fermi level rises through the gap, the defect's charge goes from +2 to +1, then 0. (+2/+1) is shallow: no deeper state of its electron was found, and a hydrogen-like model with a calculated band mass of 0.25 free-electron masses binds it by roughly 0.059 eV. (+1/0) is shallow: no deeper state of its electron was found, and a hydrogen-like model with a calculated band mass of 0.25 free-electron masses binds it by roughly 0.015 eV. No negative state was found to be stable in the gap.", "Counting from the valence-band top, the study from r²SCAN's energies, in the same gap, has (+2/+1) shallow, about 0.059 eV from the conduction-band bottom by a hydrogen-like model; (+1/0) shallow, about 0.015 eV from the conduction-band bottom by a hydrogen-like model.", "At a charge of +2, it has 6 N at 2.41 Å and 6 Mg at 2.45 Å.", "In HSE06 some of the charge is in a band at a charge of +1, so that state is left out.", "No run was made at a negative charge, since the search stops where PBEsol shows no level of the defect's own for more electrons, so such a state isn't ruled out.", "These further numbers aren't settled. A state at a charge of +1 isn't counted, since some of the charge is in a band. If it is counted, then by HSE06's own states, at +2 and +1, (+2/+1) lies 0.08 eV inside the conduction band. The energy of so spread an electron depends on the cell. At its one k-point, the perfect crystal's lowest empty level lies 0.59 eV above the conduction-band bottom, and the electron gains up to 0.11 eV by exchange with itself.", "A shallow level's depth isn't the hybrid's own, since the model takes its mass and permittivity from the study in r²SCAN. HSE06 often makes so wide a gap too narrow, by a few tenths of an eV or, in the widest, by over 2 eV, so levels may lie further from one edge or both than is given, and one just inside the true gap may be missed."], "on_the_method": {"known_error": "This sort of defect wasn't checked systematically, but donors' levels deeper than 0.1 eV were 0.3 eV from measured ones on average, and anion vacancies' 0.5 eV."}}, "run_times": {"this_property": ["Our DFT code, r²SCAN single point (5 atoms, 196 k-points): 4 s on 4 vCPUs (AMD EPYC).", "Our DFT code, HSE06 single point with band energies (5 atoms, 196 k-points, bands at 2 k-points): 14 s on 16 vCPUs (AMD EPYC).", "Our DFT code, r²SCAN single point with band energies (5 atoms, 320 k-points, bands at 4 k-points): 5 s on 4 vCPUs (AMD EPYC).", "Our DFT code, r²SCAN DFPT Γ-point phonons, permittivity and Born charges with their ground state (5 atoms, 288 k-points, further k-points of its own for the field's response): 13 s on 16 vCPUs (AMD EPYC).", "pydefect, finite-size charge corrections, 8 runs: 2 to 4 s each on 4 vCPUs (AMD EPYC), summing to 21 s.", "Its runs, timed or not, include those on the perfect crystal, and the semilocal search for the defect's structures."]}}